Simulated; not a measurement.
{"formula": "Hf2NbC2", "space_group": "C2/c", "property": "plasma frequency and Fermi velocity", "method": {"name": "r²SCAN", "program": "The DFT code and BoltzTraP2 26.3.1", "known_error": "In our tests on 28 metals, its plasma frequencies missed the measured ones by 13% in the median and were mostly too high, most of all in the magnets Fe and FeSn, at 1.7 and 2.6 times the measured."}, "notes": ["BoltzTraP2 interpolated the bands from 424 irreducible k-points. The sums over the Fermi surface are at 300 K, without spin–orbit coupling. The plasma frequency is Drude's, unscreened. All electrons are taken to have one mean free path λ, which isn't calculated. Correlations that make electrons heavier are left out."], "values": {"plasma_frequency_eV": 3.61, "rms_fermi_velocity_1e5_m_per_s": 4.49, "resistivity_times_mean_free_path_1e-16_ohm_m2": 17.8, "lowest_plasma_frequency_eV": 3.09, "highest_plasma_frequency_eV": 4.21, "resistivity_times_mean_free_path_along_best_axis_1e-16_ohm_m2": 13.7, "resistivity_times_mean_free_path_along_worst_axis_1e-16_ohm_m2": 22.7}, "structure": {"cell": {"a": 5.554, "b": 9.823, "c": 5.548, "beta": 108.13}, "sites": [["Hf", "4e", 0, 0.0747, 0.25], ["Hf", "4e", 0, 0.7525, 0.25], ["Nb", "4e", 0, 0.4387, 0.25], ["C", "8f", 0.2449, 0.4162, 0.0005]], "relaxed_in": "r²SCAN", "starting_structure": "a calculated one from the Alexandria database"}, "ground_state": {"method": "r²SCAN", "program": "dft", "energy_above_hull_meV_per_atom": 79, "magnetic_order": "none"}, "notes_on_the_results": {"notes": ["The plasma frequency is 4.21 eV at 5° from [101], 3.43 along b and 3.09 at 5° from [10−1], with a root mean square of 3.61. On their own k-mesh, these sums have 0.36 states per eV and atom at the Fermi level.", "The resistivity times λ is 13.7 × 10⁻¹⁶ Ω m² at 4° from [101], 19.4 along b and 22.7 at 4° from [10−1], with a harmonic mean of 17.8."]}, "run_times": {"this_property": ["r²SCAN single point with band energies, 3 runs (10 atoms, 288 k-points): from 12 s (bands at 159 k-points) to 21 s (bands at 424 k-points) on 16 vCPUs (AMD EPYC), summing to 52 s.", "BoltzTraP2, band interpolation and Boltzmann transport, 2 runs (10 atoms, 5 bands): 4 s (159 irreducible k-points) and 5 s (424 irreducible k-points) on 4 vCPUs (AMD EPYC).", "Together these used 14 vCPU-minutes."]}}